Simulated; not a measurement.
{"formula": "Pd5AuIn4", "space_group": "P4/mmm", "property": "Mössbauer parameters", "of": {"nucleus": "197Au"}, "method": {"name": "r²SCAN", "program": "dft", "known_error": "In our tests on ten salts, and no alloy, its splittings missed the measured ones by 0.4 mm/s on average, and by as much where they were small."}, "notes": ["The parameters are for atoms at rest. They are calculated with harder PAW data than usual. Velocities are for the γ ray of 77.3 keV. The splitting has the sign of eQVzz, for the ground level's tabulated quadrupole moment Q of +547 mb (Stone, IAEA, INDC(NDS)-0833, 2021).", "Spin–orbit coupling is left out, which can move the gradients at and beside Au and In. In our tests it moved some heavy elements' by next to nothing, and Bi's in Bi₂Se₃ by over half."], "structure": {"cell": {"a": 3.293, "c": 15.824}, "sites": [["Pd", "1a", 0, 0, 0], ["Pd", "2g", 0, 0, 0.204], ["Pd", "2g", 0, 0, 0.3994], ["Au", "1d", 0.5, 0.5, 0.5], ["In", "2h", 0.5, 0.5, 0.1019], ["In", "2h", 0.5, 0.5, 0.3069]], "relaxed_in": "r²SCAN", "starting_structure": "a calculated one from the Alexandria database"}, "values": {"sites": {"Au": {"isomer_shift_mm_per_s": null}}}, "ground_state": {"method": "r²SCAN", "program": "dft", "energy_above_hull_meV_per_atom": 27, "magnetic_order": "none"}, "notes_on_the_results": {"notes": ["At Au the isomer shift comes out as +0.70 mm/s.", "At Au the calculation gives a quadrupole splitting of −0.01 mm/s, from Vzz = −0.109 along c (towards a neighbouring In) and η = 0 (a coarser mesh of k-points changes it by 0.07 mm/s), with Vzz in 10²¹ V/m². The mesh changes the quadrupole splitting by more than its size, so it isn't given as a value.", "By Löwdin's projections, Au's d orbitals hold 9.75 electrons, and dxy + dx²−y² − (dxz + dyz)/2 − dz² is +0.04, with z along the axis of Vzz. These counts move charge from anions to cations, so they compare only between sites with like neighbours, and to about 0.03 electron. A positive imbalance makes Vzz more positive, but uneven p orbitals, which aren't counted, often outweigh it.", "The isomer shift is against a source in Pt, from the density at the nucleus by a straight line that is fitted to the measured shifts of 12 sites. It misses those by nearly a fifth of their range, so the shift isn't given as a value."]}, "run_times": {"this_property": ["r²SCAN single point with electric field gradients, 2 runs (10 atoms, 800 eV cutoff): 23 s (1,176 k-points) and 89 s (2,352 k-points) on 16 vCPUs.", "r²SCAN single point (10 atoms, 484 k-points): 45 s on 4 vCPUs (Intel Xeon).", "Together these used 33 vCPU-minutes."]}}